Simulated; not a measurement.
{"material": "amorphous In₆₉Ge₁₇Al₁₄ oxide", "family": "amorphous oxide semiconductors", "design": {"base": "In", "second": "Ge", "second_percent": 17, "third": "Al", "third_percent": 14, "fourth": null, "fourth_percent": 0}, "nominal_atomic_percent": {"Al": 5.42, "Ge": 6.58, "In": 26.69, "O": 61.32}, "method": "The learned potential PET-MAD-S 1.6 cooled 6 melts of about 100 atoms (starting temperature 3100 to 3500 K) at 68 to 220 K/ps, with its pressure corrected to DFT's, to 45% of their starting temperature, and then to 300 K in a few ps. r²SCAN+rVV10 then relaxed each glass's atoms and volume at 0 K. Springs kept the hot anions from pairing. So fast a quench leaves more disorder than a real glass has, and the composition may really crystallise or unmix. VASP then calculated the cells in r²SCAN+rVV10 at one k-point, without spin. A cell counts as relaxed if no force is over 0.15 eV/Å. A learned potential proposes how the ions follow a strain or a field, and directions in which it slides are pinned. That can leave one cell's modulus a fifth too high. The moduli are Voigt's averages, an upper bound. Neighbours are counted within 1.32 times the cation's usual distance to its three nearest anions, and their means are over the cations. The mean bond length averages each kind of bond's median. The formation energy is from the elements' crystals and molecules, whose runs had their own cutoff and k-meshes, with no correction. The electrons' responses are plain r²SCAN's. The spectrum is of independent electrons on a finer mesh, with the empty bands raised by HSE06's shift. Tauc's line is fitted where α is 30,000 to 200,000 per cm, and no gap is given where it ends well below the cells' lowest transitions. The index is at 633 nm, from ε∞ in a finite field, with that spectrum's dispersion.", "check_against_measurements": {"summary": "Against measurements on dense films and bulk glasses of oxides and oxynitrides, this method's mean error, and its root-mean-square error in a change, were: density 1% low and 5% (45 cases); Young's modulus 18% low and 21% (29 cases); index 1% high and 3% (34 cases); dielectric constant κ 3% low and 37% (76 cases); Tauc gap 13% low and 23% (31 cases, and 1 with no value). Over amorphous materials of all sorts, they were 1% high and 2% for 50 bond lengths, and 1% high and 13% for 53 coordination numbers. No formation energy or thermal conductivity was compared.", "properties": {"density": {"bar": "met", "least_change_taken_as_resolved": "12%"}, "Young's modulus": {"bar": "missed, with an error in a change of 21% (23% among films), against a bar of 11% and 64% for predicting no change", "least_change_taken_as_resolved": "26%"}, "refractive index": {"bar": "missed, with an error in a change of 4.1% among films, against a bar of 3.5% and 19% for predicting no change", "least_change_taken_as_resolved": "7%"}, "dielectric constant κ": {"bar": "missed, with an error in a change of 37% (45% among films), against a bar of 15% and 90% for predicting no change", "least_change_taken_as_resolved": "57%"}, "mean bond length": {"bar": "missed, with an error in a change of 2.7% among films, against a bar of 2% and 22% for predicting no change", "least_change_taken_as_resolved": "4%"}, "mean coordination number": {"bar": "missed, with an error in a change of 13% (15% among films), against a bar of 10% and 69% for predicting no change", "least_change_taken_as_resolved": "17%"}}}, "density_g_per_cm3": {"mean": 6.013, "standard_error": 0.048, "cells": 6}, "youngs_modulus_gpa": {"mean": 106.694, "standard_error": 3.671, "cells": 6}, "refractive_index": {"mean": 1.998, "standard_error": 0.007, "cells": 4}, "static_dielectric_constant": {"mean": 13.791, "standard_error": 0.187, "cells": 4}, "mean_coordination": {"mean": 5.233, "standard_error": 0.06, "cells": 6}, "mean_bond_length_angstrom": {"mean": 2.057, "standard_error": 0.005, "cells": 6}, "formation_energy_ev_per_atom": {"mean": -1.973, "standard_error": 0.012, "cells": 6}, "reuss_lower_bound_on_youngs_modulus_gpa": 100.961, "neighbours": {"Al": {"O": {"number": 4.594, "median_distance_angstrom": 1.806}}, "Ge": {"O": {"number": 4.45, "median_distance_angstrom": 1.786}}, "In": {"O": {"number": 5.556, "median_distance_angstrom": 2.152}}, "O": {"Al": {"number": 0.399, "median_distance_angstrom": 1.806}, "Ge": {"number": 0.484, "median_distance_angstrom": 1.786}, "In": {"number": 2.416, "median_distance_angstrom": 2.152}}}, "notes_on_the_results": {"remarks": ["1 of the 6 melts showed Bragg peaks at first, and ended amorphous only when cooled again, faster.", "HSE06's highest filled and lowest empty levels at Γ, which may be a defect's, lie 2.56, 2.69, 2.62, 2.59 eV apart in the cells. It puts the six levels on each side of the gap 1.12 eV further apart, on average, than r²SCAN does.", "No Tauc gap is given, since the fitted line ends below the cells' lowest transitions.", "The cells' own indices are 2.006, 1.999, 1.978, 2.008, and those cells' mean density is 5.988 g/cm³."]}, "run_times": ["melt and quench on the learned potential PET-MAD-S 1.6 (with VASP's single points, to correct its pressure), 6 runs (98 to 101 atoms): 1,580 to 3,876 s each on 16 vCPUs (AMD EPYC, Intel Xeon).", "r²SCAN+rVV10 relaxation in VASP, 6 runs (98 to 101 atoms): 1,127 to 14,041 s each on 16 vCPUs (AMD EPYC).", "r²SCAN response to a field in VASP, 4 runs (98 to 101 atoms): 1,077 to 1,675 s each on 16 vCPUs (AMD EPYC, Intel Xeon).", "r²SCAN+rVV10 force constants in VASP, 4 runs (98 to 101 atoms): 1,762 to 1,874 s each on 16 vCPUs (AMD EPYC, Intel Xeon).", "r²SCAN+rVV10 elastic constants in VASP, 6 runs (98 to 101 atoms): 2,148 to 3,139 s each on 16 vCPUs (AMD EPYC, Intel Xeon).", "HSE06 levels in VASP, 4 runs (98 to 101 atoms): 99 to 490 s each on 16 vCPUs (AMD EPYC).", "r²SCAN optical spectrum in VASP, 4 runs (98 to 101 atoms): 1,003 to 2,238 s each on 16 vCPUs (AMD EPYC, Intel Xeon)."]}